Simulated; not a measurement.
{"material": "HfO2 with Sc on 6.25% of the cation sites, compensating vacancies on 1.56% of the O sites and uncompensated vacancies on 1.56% of the O sites, stress-free", "wanted": "its permittivity, stiffness and piezoelectric constants", "series": ["HfO2 with 2 Sc on cation sites, 1 anion vacancy and n uncompensated anion vacancies, in a cell of 32 formula units, stress-free: the number n changes", "Fluorite oxides with 2 Sc on cation sites, 1 anion vacancy and 1 uncompensated anion vacancy, in a cell of 32 formula units, stress-free: the host changes", "HfO2 with 2 X on cation sites, 1 anion vacancy and 1 uncompensated anion vacancy, in a cell of 32 formula units, stress-free: the element X changes"], "method": "Plane-wave PAW DFT in our DFT code, at 0 K, in a neutral periodic cell of 32 formula units, Hf30Sc2O62, with a smooth cutoff centred at 570 eV (510 in HSE06). Structures were searched with the learned potential PET-MAD, and relaxed on the forces of r²SCAN+rVV10. The cations are in one fixed quasi-random arrangement. Vacancies and guest anions are on the lowest sites that a search of each stress-free phase found. The search for the tetragonal phase leans against forms in which Hf and Zr lose their eighth bond, so such a form can lie lower. The cell's edges are relaxed and its angles held, but for the monoclinic one. Values in r²SCAN, PBEsol, LDA and HSE06 are each relaxed again in that functional, on its own lattice. Gaps are between the last filled and the first empty level on four k-points that include Γ, after a search for lower electronic states. Optical permittivities and Born charges are by perturbation theory, on k-points that our DFT code refines. The ions' harmonic response, the stiffness and the Berry phases are by finite differences on the k-point (¼, ¼, ¼), and in HSE06 on those four points.", "definitions": "Permittivities are relative and at fixed strain, stiffnesses are at fixed field, and piezoelectric constants are the proper ones. All are those of one domain, with no part from moving walls, hopping defects or a change of phase. Axes 1, 2 and 3 are x, y and z, which lie along or near each cell's a, b and c. In the polar phase a is the long axis, and c points along the polarisation as counted from the fluorite structure. The tetragonal phase has a cell like the fluorite's, and its fourfold axis is that of its largest shift, which is usually a. d33f is along c, with the plane across it clamped. A mean is a third of the trace. The effective polar frequency is that at which one vibration with all the Born charges' strength would give the ions' part of the permittivity. The shifts are means along axis 3, for a field or a strain along it, and linearity is tested only there. Coordinations are Hoppe's effective ones.", "known_errors": ["Mean errors of r²SCAN+rVV10 against measurements at room temperature, with marks that were set beforehand: monoclinic and polar fluorites' static permittivity, 17% on 4 values (mark 25%); bulk yttria-stabilised zirconia's static permittivity, 21% on 4 values (mark 20%) and 44% on 1 change with doping, which misses; doped tetragonal and cubic films' static permittivity, 41% on 6 values (mark 25%), which misses; yttria-stabilised zirconia's optical permittivity, 9% on 1 value (mark 10%).", "For HfO2 and its alloys alone, the sizes were off by these amounts: static permittivity −31 to +145% (8 values).", "For ZrO2 and its alloys alone, the sizes were off by these amounts: static permittivity −11 to +27% (6 values); optical permittivity +9% (1 value).", "Laboratories differ by up to about half on these permittivities. Stiffnesses, piezoelectric constants, strained films and uncompensated vacancies weren't checked against measurements.", "Against denser k-meshes, in one or two doped cells, the semilocal permittivities, stiffnesses and e33 moved by 0.2% at most, and the shears' e by under 2%, but the one k-point splits tetragonal HfO2's two equal principal values by up to 6%.", "In 16 polar cells VASP, along our DFT code's patterns of shifts, differed on average by 2.9% in the ions' part of ε33, 3.7% in e33 and 0.6% in C33.", "In 3 doped hafnias, the standard deviation between two or three quasi-random arrangements was 0 to 2% in the monoclinic phase's mean static permittivity, 1 to 5% in the polar one's, 18 to 39% in the tetragonal one's and 7 to 43% in e33.", "In 5 doped zirconias, the standard deviation between two or three quasi-random arrangements was 0 to 1% in the monoclinic phase's mean static permittivity, 1 to 10% in the polar one's, 2 to 7% in the tetragonal one's and 3 to 32% in e33."], "doubts": ["Some of these results are doubtful; see the notes after them."], "phases": {"polar orthorhombic (Pca2₁)": {"mean_static_permittivity": {"r²SCAN+rVV10": 20.9, "r²SCAN": 21.5, "PBEsol": 22.3, "LDA": 21.2, "HSE06": 20.7}, "static_permittivity_11_22_33": {"r²SCAN+rVV10": [18.6, 22.3, 21.9], "r²SCAN": [19.0, 23.1, 22.5], "PBEsol": [19.8, 24.1, 23.0], "LDA": [18.9, 23.0, 21.7], "HSE06": [18.2, 22.0, 22.0]}, "mean_optical_permittivity": {"r²SCAN+rVV10": 4.87, "r²SCAN": 4.84, "PBEsol": 5.31, "LDA": 5.35, "HSE06": 4.52}, "e33_C_per_m2": {"r²SCAN+rVV10": -1.35, "r²SCAN": -1.22, "PBEsol": -1.29, "LDA": -1.44, "HSE06": -1.22}, "e31_C_per_m2": {"r²SCAN+rVV10": -1.29, "r²SCAN": -1.51, "PBEsol": -1.27, "LDA": -1.02, "HSE06": -1.54}, "e32_C_per_m2": {"r²SCAN+rVV10": -1.28, "r²SCAN": -1.27, "PBEsol": -1.25, "LDA": -1.22, "HSE06": -1.22}, "e15_C_per_m2": {"r²SCAN+rVV10": -0.18, "r²SCAN": -0.24, "PBEsol": -0.18, "LDA": -0.11, "HSE06": -0.25}, "e24_C_per_m2": {"r²SCAN+rVV10": 0.64, "r²SCAN": 0.63, "PBEsol": 0.69, "LDA": 0.73, "HSE06": 0.55}, "d33_pm_per_V": {"r²SCAN+rVV10": -2.3, "r²SCAN": -1.7, "PBEsol": -2.2, "LDA": -2.8, "HSE06": -1.7}, "d31_pm_per_V": {"r²SCAN+rVV10": -1.9, "r²SCAN": -2.9, "PBEsol": -2.0, "LDA": -0.9, "HSE06": -3.2}, "d32_pm_per_V": {"r²SCAN+rVV10": -1.7, "r²SCAN": -1.6, "PBEsol": -1.8, "LDA": -1.8, "HSE06": -1.4}, "d15_pm_per_V": {"r²SCAN+rVV10": -2.0, "r²SCAN": -2.8, "PBEsol": -2.1, "LDA": -1.2, "HSE06": -3.0}, "d24_pm_per_V": {"r²SCAN+rVV10": 7.2, "r²SCAN": 7.1, "PBEsol": 8.3, "LDA": 8.4, "HSE06": 6.1}, "d33f_pm_per_V": {"r²SCAN+rVV10": -3.41, "r²SCAN": -3.08, "PBEsol": -3.44, "LDA": -3.69, "HSE06": -3.02}, "C11_C22_C33_GPa": {"r²SCAN+rVV10": [392, 397, 394], "r²SCAN": [372, 395, 396], "PBEsol": [374, 378, 376], "LDA": [409, 396, 390], "HSE06": [365, 402, 402]}, "C23_C13_C12_GPa": {"r²SCAN+rVV10": [132, 119, 155], "r²SCAN": [130, 111, 145], "PBEsol": [128, 118, 149], "LDA": [137, 134, 168], "HSE06": [130, 107, 141]}, "C44_C55_C66_GPa": {"r²SCAN+rVV10": [90, 91, 126], "r²SCAN": [89, 85, 122], "PBEsol": [83, 85, 119], "LDA": [88, 93, 128], "HSE06": [91, 84, 121]}, "Hill_bulk_and_shear_moduli_GPa": {"r²SCAN+rVV10": [221, 111], "r²SCAN": [215, 109], "PBEsol": [213, 104], "LDA": [230, 110], "HSE06": [213, 110]}, "gap_eV": {"r²SCAN+rVV10": 1.74, "r²SCAN": 1.79, "PBEsol": 1.49, "LDA": 1.41, "HSE06": 2.48}, "lattice_constants_A": {"r²SCAN+rVV10": [5.22, 5.013, 5.048], "r²SCAN": [5.235, 5.026, 5.063], "PBEsol": [5.217, 5.013, 5.046], "LDA": [5.171, 4.972, 5.001], "HSE06": [5.234, 5.03, 5.066]}, "what_explains_them_in_r²SCAN+rVV10": {"volume_per_cation_site_A3": 33.03, "density_g_per_cm3": 10.112, "by_element": {"Sc": {"coordination": 6.2, "bond_A": 2.134, "bader_charge_e": 2.11, "mean_born_charge_e": 3.97, "shift_against_O_pm_per_MV_per_cm": 0.88, "shift_against_O_pm_per_percent_of_strain": -1.33}, "Hf": {"coordination": 6.6, "bond_A": 2.127, "bader_charge_e": 2.69, "mean_born_charge_e": 5.13, "shift_against_O_pm_per_MV_per_cm": 0.7, "shift_against_O_pm_per_percent_of_strain": -0.99}, "O": {"coordination": 3.4, "bond_A": 2.126, "bader_charge_e": -1.37, "mean_born_charge_e": -2.61}}, "largest_shear_stress_that_the_held_shape_leaves_GPa": 0.6, "anions'_mean_polar_shift_A": 0.276, "vacancies'_and_guest_anions'_sites": [{"what": "anion vacancy", "bonded_sites": ["Hf", "Hf", "Sc"], "nearest_dopant_A": 2.0, "nearest_vacancy_A": 4.2}, {"what": "anion vacancy", "bonded_sites": ["Hf", "Hf", "Hf", "Hf"], "nearest_dopant_A": 5.6, "nearest_vacancy_A": 4.2}], "effective_polar_frequency_per_cm": 313, "ions'_part_of_the_permittivity_33": {"linear": 17.1, "between fields of ±1 MV/cm": 17.1}, "with_the_ions_clamped": {"e33_C_per_m2": 0.58, "C33_GPa": 442}, "ions'_part_of_e33_C_per_m2": {"linear": -1.93, "between strains of ±0.5%": -1.93}}}, "tetragonal (P4₂/nmc)": {"mean_static_permittivity": {"r²SCAN+rVV10": 30.1, "r²SCAN": 29.2, "PBEsol": 30.2, "LDA": 31.5, "HSE06": 28.2}, "static_permittivity's_principal_values": {"r²SCAN+rVV10": [19.8, 30.6, 40.0], "r²SCAN": [20.1, 30.3, 37.4], "PBEsol": [21.5, 30.9, 38.2], "LDA": [20.8, 31.6, 42.2], "HSE06": [19.8, 28.6, 36.2]}, "mean_optical_permittivity": {"r²SCAN+rVV10": 4.87, "r²SCAN": 4.83, "PBEsol": 5.31, "LDA": 5.37, "HSE06": 4.52}, "Hill_bulk_and_shear_moduli_GPa": {"r²SCAN+rVV10": [190, 63]}, "gap_eV": {"r²SCAN+rVV10": 1.53, "r²SCAN": 1.56, "PBEsol": 1.2, "LDA": 1.11, "HSE06": 2.27}, "lattice_constants_A": {"r²SCAN+rVV10": [5.149, 5.078, 5.048], "r²SCAN": [5.171, 5.094, 5.061], "PBEsol": [5.141, 5.082, 5.047], "LDA": [5.084, 5.033, 5.003], "HSE06": [5.166, 5.094, 5.063]}, "share_of_Hf_and_Zr_with_eight_bonds_of_those_that_vacancies_allow": {"r²SCAN+rVV10": 0.44, "r²SCAN": 0.31, "PBEsol": 0.31, "LDA": 0.53, "HSE06": 0.31}, "what_explains_them_in_r²SCAN+rVV10": {"volume_per_cation_site_A3": 33.0, "density_g_per_cm3": 10.122, "by_element": {"Sc": {"coordination": 5.6, "bond_A": 2.17, "bader_charge_e": 1.98, "mean_born_charge_e": 3.49, "shift_against_O_pm_per_MV_per_cm": 1.43}, "Hf": {"coordination": 6.5, "bond_A": 2.129, "bader_charge_e": 2.7, "mean_born_charge_e": 5.16, "shift_against_O_pm_per_MV_per_cm": 1.41}, "O": {"coordination": 3.4, "bond_A": 2.132, "bader_charge_e": -1.37, "mean_born_charge_e": -2.61}}, "largest_shear_stress_that_the_held_shape_leaves_GPa": 1.0, "anions'_mean_tetragonal_shift_along_a_b_c_A": [0.27, 0.02, 0.01], "vacancies'_and_guest_anions'_sites": [{"what": "anion vacancy", "bonded_sites": ["Hf", "Hf", "Hf", "Sc"], "nearest_dopant_A": 2.1, "nearest_vacancy_A": 3.6}, {"what": "anion vacancy", "bonded_sites": ["Hf", "Hf", "Hf", "Sc"], "nearest_dopant_A": 2.1, "nearest_vacancy_A": 3.6}], "effective_polar_frequency_per_cm": 247, "ions'_part_of_the_permittivity_33": {"linear": 33.2, "between fields of ±1 MV/cm": 34.2}}}, "monoclinic (P2₁/c)": {"mean_static_permittivity": {"r²SCAN+rVV10": 17.2, "r²SCAN": 17.6, "PBEsol": 18.2, "LDA": 17.5, "HSE06": 16.9}, "static_permittivity's_principal_values": {"r²SCAN+rVV10": [14.4, 17.9, 19.3], "r²SCAN": [14.8, 18.2, 19.7], "PBEsol": [15.3, 18.9, 20.6], "LDA": [14.6, 18.1, 19.8], "HSE06": [14.5, 17.3, 18.8]}, "mean_optical_permittivity": {"r²SCAN+rVV10": 4.73, "r²SCAN": 4.69, "PBEsol": 5.12, "LDA": 5.17, "HSE06": 4.37}, "Hill_bulk_and_shear_moduli_GPa": {"r²SCAN+rVV10": [189, 99]}, "gap_eV": {"r²SCAN+rVV10": 1.96, "r²SCAN": 2.01, "PBEsol": 1.7, "LDA": 1.62, "HSE06": 2.67}, "lattice_constants_A": {"r²SCAN+rVV10": [5.257, 5.095, 5.171], "r²SCAN": [5.289, 5.117, 5.171], "PBEsol": [5.265, 5.099, 5.166], "LDA": [5.209, 5.051, 5.13], "HSE06": [5.295, 5.13, 5.164]}, "what_explains_them_in_r²SCAN+rVV10": {"angles_deg": [90.0, 90.0, 99.2], "volume_per_cation_site_A3": 34.18, "density_g_per_cm3": 9.772, "by_element": {"Sc": {"coordination": 6.1, "bond_A": 2.123, "bader_charge_e": 2.11, "mean_born_charge_e": 3.98, "shift_against_O_pm_per_MV_per_cm": 0.54}, "Hf": {"coordination": 6.5, "bond_A": 2.121, "bader_charge_e": 2.68, "mean_born_charge_e": 5.05, "shift_against_O_pm_per_MV_per_cm": 0.49}, "O": {"coordination": 3.4, "bond_A": 2.123, "bader_charge_e": -1.36, "mean_born_charge_e": -2.57}}, "largest_shear_stress_that_the_held_shape_leaves_GPa": 0.4, "vacancies'_and_guest_anions'_sites": [{"what": "anion vacancy", "bonded_sites": ["Hf", "Hf", "Sc"], "nearest_dopant_A": 2.1, "nearest_vacancy_A": 4.2}, {"what": "anion vacancy", "bonded_sites": ["Hf", "Hf", "Hf", "Hf"], "nearest_dopant_A": 5.9, "nearest_vacancy_A": 4.2}], "effective_polar_frequency_per_cm": 349, "ions'_part_of_the_permittivity_33": {"linear": 13.1, "between fields of ±1 MV/cm": 13.1}}}}, "changes": {"from": "HfO2 with Sc on 6.25% of the cation sites and compensating vacancies on 1.56% of the O sites, stress-free", "the polar phase's mean static permittivity": {"r²SCAN+rVV10": 0.1, "r²SCAN": 0.1, "PBEsol": 0.2, "LDA": 0.2, "HSE06": 0.1, "methods_agree_on_the_sign": "too close to tell"}, "the polar phase's e33, in C/m²": {"r²SCAN+rVV10": -0.1, "r²SCAN": -0.09, "PBEsol": -0.09, "LDA": -0.12, "HSE06": -0.07, "methods_agree_on_the_sign": "yes"}, "the polar phase's d33 with its plane clamped, in pm/V": {"r²SCAN+rVV10": -0.33, "r²SCAN": -0.29, "PBEsol": -0.34, "LDA": -0.4, "HSE06": -0.22, "methods_agree_on_the_sign": "yes"}, "the tetragonal phase's mean static permittivity": {"r²SCAN+rVV10": -36.6, "r²SCAN": -4.9, "PBEsol": -44.5, "LDA": -16.7, "HSE06": -59.1, "methods_agree_on_the_sign": "yes", "note": "In at least one method the other case's tetragonal cell is far from its pure phase."}, "the monoclinic phase's mean static permittivity": {"r²SCAN+rVV10": 0.1, "r²SCAN": 0.2, "PBEsol": 0.2, "LDA": 0.3, "HSE06": 0.1, "methods_agree_on_the_sign": "too close to tell"}}, "r²SCAN+rVV10_structure_of_the_polar_phase": {"cell_A": [[10.441, 0.0, 0.0], [0.0, 10.027, 0.0], [0.0, 0.0, 10.097]], "fractional_positions": {"Sc": "0.9844 0.9945 0.9979; 0.7758 0.4719 0.7405", "Hf": "0.9836 0.9905 0.5023; 0.0143 0.7570 0.7542; 0.0170 0.7603 0.2499; 0.9810 0.4916 0.9979; 0.9833 0.4911 0.4988; 0.0178 0.2562 0.7520; 0.0170 0.2581 0.2476; 0.7672 0.9887 0.7505; 0.7692 0.9949 0.2525; 0.7404 0.7685 0.0161; 0.7353 0.7577 0.4994; 0.7665 0.4913 0.2505; 0.7355 0.2583 0.0009; 0.7337 0.2573 0.4985; 0.4841 0.9910 0.9964; 0.4846 0.9940 0.5001; 0.4958 0.7681 0.7342; 0.5157 0.7593 0.2507; 0.4864 0.4925 0.0011; 0.4862 0.4888 0.5022; 0.5186 0.2605 0.7519; 0.5157 0.2586 0.2490; 0.2624 0.9931 0.7496; 0.2663 0.9909 0.2499; 0.2306 0.7598 0.0007; 0.2306 0.7571 0.4991; 0.2681 0.4903 0.7530; 0.2668 0.4910 0.2498; 0.2328 0.2589 0.0025; 0.2335 0.2579 0.5000", "O": "0.8608 0.8502 0.8758; 0.8821 0.8522 0.6264; 0.8687 0.8552 0.3771; 0.8810 0.8552 0.1301; 0.9174 0.5939 0.8228; 0.8162 0.5877 0.5655; 0.9349 0.5893 0.3180; 0.8139 0.5906 0.0690; 0.8732 0.3459 0.8753; 0.8851 0.3494 0.6226; 0.8665 0.3549 0.3739; 0.8830 0.3581 0.1250; 0.9339 0.0847 0.8101; 0.8127 0.0850 0.5671; 0.9347 0.0911 0.3236; 0.8163 0.0920 0.0735; 0.6155 0.8655 0.8727; 0.6269 0.8945 0.6259; 0.6174 0.8944 0.3754; 0.6323 0.9013 0.1263; 0.5709 0.6585 0.5778; 0.6845 0.6624 0.3185; 0.5714 0.6609 0.0695; 0.6216 0.3989 0.8745; 0.6324 0.3913 0.6232; 0.6170 0.3963 0.3745; 0.6333 0.3939 0.1256; 0.6813 0.1544 0.8234; 0.5652 0.1618 0.5695; 0.6827 0.1620 0.3190; 0.5640 0.1610 0.0668; 0.3606 0.8550 0.8682; 0.3671 0.8549 0.3804; 0.3851 0.8547 0.1232; 0.4417 0.5927 0.8217; 0.3246 0.5999 0.5801; 0.4343 0.5914 0.3238; 0.3183 0.5912 0.0709; 0.3701 0.3555 0.8760; 0.3828 0.3552 0.6256; 0.3678 0.3562 0.3767; 0.3824 0.3553 0.1259; 0.4364 0.0862 0.8161; 0.3152 0.0843 0.5672; 0.4342 0.0891 0.3171; 0.3178 0.0872 0.0664; 0.1149 0.8929 0.8750; 0.1358 0.8913 0.6258; 0.1169 0.8961 0.3763; 0.1358 0.8917 0.1282; 0.1799 0.6560 0.8221; 0.0661 0.6583 0.5717; 0.1837 0.6594 0.3212; 0.0646 0.6604 0.0691; 0.1185 0.3969 0.8755; 0.1353 0.3958 0.6254; 0.1178 0.3936 0.3753; 0.1330 0.3978 0.1255; 0.1865 0.1634 0.8197; 0.0681 0.1589 0.5698; 0.1856 0.1611 0.3180; 0.0681 0.1628 0.0698"}}, "notes_on_the_results": {"doubts": ["In every method the tetragonal cell has distorted with the cell's own period, and only 31 to 53% of the Hf and Zr that could have eight bonds keep them. That can halve its permittivity."]}, "run_times": ["one phase's search with PET-MAD, and its r²SCAN+rVV10 relaxations in our DFT code, 3 runs (95 atoms): 795 to 1,087 s each on 4 vCPUs (AMD EPYC).", "one phase's search with PET-MAD, and its r²SCAN+rVV10 relaxations in our DFT code, 3 runs (95 atoms): 920 to 1,996 s each on 8 vCPUs (AMD EPYC).", "r²SCAN+rVV10 single points in our DFT code with a vacancy on each distinct site, and relaxations with steps from PET-MAD, 3 runs (94 atoms): 2,107 to 3,609 s each on 8 vCPUs (AMD EPYC).", "r²SCAN+rVV10 relaxations and responses to fields and strains, for 3 phases, in our DFT code (94 atoms): 254 s on one H200.", "the phases relaxed again in r²SCAN, in our DFT code, with steps from PET-MAD (94 atoms): 393 s on 8 vCPUs (AMD EPYC).", "r²SCAN relaxations and responses to fields and strains, for 3 phases, in our DFT code (94 atoms): 127 s on one H200.", "the phases relaxed again in PBEsol, in our DFT code, with steps from PET-MAD (94 atoms): 244 s on 8 vCPUs (AMD EPYC).", "PBEsol relaxations and responses to fields and strains, for 3 phases, in our DFT code (94 atoms): 118 s on one H200.", "the phases relaxed again in LDA, in our DFT code, with steps from PET-MAD (94 atoms): 255 s on 8 vCPUs (AMD EPYC).", "LDA relaxations and responses to fields and strains, for 3 phases, in our DFT code (94 atoms): 106 s on one H200.", "HSE06 relaxations and responses to fields and strains, for 3 phases, in our DFT code (94 atoms): 530 s on one H200."]}